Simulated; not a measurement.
{"formula": "RaAuF6", "space_group": "P-1", "property": "electric field gradients and quadrupole couplings", "method": {"name": "r²SCAN", "program": "dft", "known_error": "These runs use the DFT code's usual PAW data, as the ground state did."}, "notes": ["The gradients are for atoms at rest. Vzz is the tensor's principal value of largest size. A coupling is the size of eQVzz/h, for the isotope's tabulated quadrupole moment Q (Stone, IAEA, INDC(NDS)-0833, 2021). A site's number counts its element's sites in the structure's order.", "Spin–orbit coupling is left out, which can move the gradients at and beside Au. In our tests it moved some heavy elements' by next to nothing, and Bi's in Bi₂Se₃ by over half.", "We haven't compared a gradient at Ra with measurement, so the known error doesn't cover it.", "The gradients are those of the magnetic state, whose order, uneven filling of the orbitals or slight distortion can give a site a gradient or an asymmetry that the structure's symmetry forbids. Where it makes a site's atoms differ, the largest is given. An NQR line leaves out the hyperfine field of that order, which would split it.", "The remaining notes are on the crystal's structure and ground state.", "Nearly all the compounds of Ra from which the hull is built are copies of like elements' compounds, so a missing competing phase is likelier than usual.", "r²SCAN can choose the wrong magnetic order, or give one to a crystal that really has none."], "caution": "The crystal's structure or ground state is in some doubt; see the notes after the results.", "values": {"sites": {"Ra": {"Vzz_1e21_V_per_m2": -19.8, "asymmetry": 0.4}, "Au": {"Vzz_1e21_V_per_m2": -25.5, "asymmetry": 0.09, "Vzz_axis": "towards a neighbouring F", "isotope": "197Au", "quadrupole_coupling_size_MHz": 337, "highest_NQR_line_MHz": 169}, "F1": {"Vzz_1e21_V_per_m2": 24.2, "asymmetry": 0.12}, "F2": {"Vzz_1e21_V_per_m2": 24.1, "asymmetry": 0.12}, "F3": {"Vzz_1e21_V_per_m2": 15.6, "asymmetry": 0.17}}}, "structure": {"cell": {"a": 4.786, "b": 5.107, "c": 5.212, "alpha": 95.82, "beta": 98.1, "gamma": 98.21}, "sites": [["Ra", "1a", 0, 0, 0], ["Au", "1h", 0.5, 0.5, 0.5], ["F", "2i", 0.1621, 0.5623, 0.2762], ["F", "2i", 0.2739, 0.1708, 0.5595], ["F", "2i", 0.4327, 0.7397, 0.8444]], "relaxed_in": "r²SCAN", "starting_structure": "a guess, made by putting other elements into another crystal's structure, with its cell estimated from like compounds, by learned potentials and a fit to DFT's volumes"}, "ground_state": {"method": "r²SCAN", "program": "dft", "energy_above_hull_meV_per_atom": 0, "magnetic_order": "antiferromagnetic"}, "notes_on_the_results": {"notes": ["By Löwdin's projections in the DFT code, Au's d orbitals hold 8.54 electrons, and dxy + dx²−y² − (dxz + dyz)/2 − dz² is −0.48, with z along the axis of Vzz. These counts move charge from anions to cations, so they compare only between sites with like neighbours, and to about 0.03 electron. A positive imbalance makes Vzz more positive, but uneven p orbitals, which aren't counted, often outweigh it.", "The gradient at Au is less sure than the known error says. Those of linear gold(I) were 11 to 38% too small, and those of square-planar gold(III) up to 1.9 mm/s off, most of all where the measured one is near zero.", "The remaining notes are on the crystal's structure and ground state.", "Without a U, the gap in r²SCAN of a compound with moments on an open d shell can be several times too narrow."]}, "run_times": {"this_property": ["r²SCAN single point with electric field gradients (16 atoms, 168 k-points, spin-polarised): 26 s on 16 vCPUs (Intel Xeon).", "r²SCAN single point (16 atoms, 168 k-points, spin-polarised): 43 s on 16 vCPUs (Intel Xeon).", "Together these used 18 vCPU-minutes."]}}